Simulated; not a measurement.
{"formula": "NbCoRhIn", "space_group": "F-43m", "property": "Bader charges", "method": {"name": "r²SCAN, with Bader's analysis of the density", "program": "our DFT code", "known_error": "In our tests on over 100 crystals, our DFT code's and VASP's mean charges of an element differed by 0.01 e in the median, and by about 0.3 e at most, in perchlorates, where our DFT code's match a calculation with all the electrons."}, "notes": ["A Bader charge is not an oxidation state: in a salt it's usually smaller, and in an alloy it also counts how the atoms share the space.", "Our own script averages the atoms' charges, and gives any maximum of the density on a bond between two like atoms of a non-metal or metalloid to those atoms.", "Electrons between the atoms, as in an electride, count as an atom's unless the density has a maximum there.", "The remaining notes are on the crystal's structure and ground state.", "r²SCAN can give a metal moments that are too large, or that the real one lacks, and can choose the wrong order."], "structure": {"cell": {"a": 6.295}, "sites": [["Nb", "4a", 0, 0, 0], ["Co", "4c", 0.25, 0.25, 0.25], ["Rh", "4d", 0.75, 0.75, 0.75], ["In", "4b", 0.5, 0.5, 0.5]], "relaxed_in": "r²SCAN", "starting_structure": "a calculated one from the Open Quantum Materials Database"}, "values": {"mean_charges_e": {"Nb": 1.18, "Co": -0.26, "Rh": -1.19, "In": 0.28}, "mean_basin_volumes_Å3": {"Nb": 14.1, "Co": 13.6, "Rh": 18.9, "In": 15.8}}, "ground_state": {"method": "r²SCAN", "program": "our DFT code", "energy_above_hull_meV_per_atom": 0, "magnetic_order": "ferromagnetic"}, "run_times": {"this_property": ["Our DFT code, r²SCAN single point with Bader charges (4 atoms, 16×16×16 k-mesh, spin-polarised): 56 s on 4 vCPUs (AMD EPYC)."]}}